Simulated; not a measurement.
{"property": "core-level binding energies and their shifts (XPS)", "surface": "hydroxylated α-Al₂O₃(0001), with 15.3 bridging OH per nm²", "species": "What this step leaves on the surface.", "step": "First ligand exchange, on hydroxylated α-Al₂O₃(0001), with 15.3 bridging OH per nm²: B₂H₆ binds at O–H and loses H as H₂", "equation": "O–H* + B₂H₆ → O–B₂H₅* + H₂", "notation": "A star marks what is bound to the surface.", "molecules": ["B₂H₆, diborane", "H₂, hydrogen"], "structure_from": "r²SCAN+rVV10 in our DFT code relaxed it, after a search with a learned potential. In that functional the step's energy is -0.95 eV, where a negative one is downhill. That doesn't show that the step occurs, and the product may have lower forms.", "series": ["Core levels after a step on several surfaces: B₂H₆ binds at X–H and loses H as H₂, changing the surface", "Core levels after a step on hydroxylated α-Al₂O₃(0001), with 15.3 bridging OH per nm²: a precursor of B binds at O–H and loses H as H₂, changing the rest of the precursor"], "slab": "The slab was cut from the bulk crystal, with 4 Al–O₃–Al layers, of which the lowest is held. Each outer Al was replaced by three H. Its back is bare and relaxed. Here its cell has 49 Al, 84 O, 25 H and 2 B in all, on 1.37 nm², which makes 0.73 of the added species per nm².", "definition": "A binding energy is the energy that takes one electron out of that atom's core shell, with the other electrons relaxed and the nuclei held, as in the main line of an X-ray photoelectron spectrum (XPS). It counts from the clean face's vacuum level, with the substrate's own lines held where they are on the clean face, as spectra are aligned in practice. A measured spectrum counts from the sample's Fermi level, and so lies several eV lower, so it's the distances between the lines here, the substrate's included, that compare with one. A shift is this line less the other, so that a positive one is a higher binding energy. Its initial-state part is the change in the depth of the shell's Kohn–Sham level without a hole, and its final-state part is the rest, which is negative where the hole is better screened. Satellites, multiplets and vibrations are left out.", "method": "Plane-wave PAW DFT in VASP 6.6.1, in r²SCAN, HSE06 and PBEsol, all on that one structure, with a cutoff of 450 eV, real-space projectors, Gaussian smearing of 0.05 eV, the Γ point, and the Coulomb kernel cut off across the vacuum. The PAW files are Al_GW, O, H and B. Each energy is the difference of two self-consistent total energies, with and without the hole (ΔSCF). The hole is spherical and has no spin, and the rest of the core is frozen. The runs have no spin. The electron leaves the slab. Our own classical correction turns the thin slab, with a hole in every cell, into a thick solid with one hole. It treats the hole as a charge in a layered dielectric (after Komsa and Pasquarello, Phys. Rev. Lett. 110, 095505, 2013), whose permittivity is the slab's own answer to a field in r²SCAN. With a hole the bands' fillings are held, with few or no empty bands, so VASP's warnings of too few bands and of their order are expected. The energy is minimised until a step gains under 3 meV, or for at most 16 steps (twice, if those still gain over 30), in PBEsol from the ground state's orbitals, and then in each other functional from the last one's. That aims at the state which grows out of the ground state, though where the hole pulls an empty level down, electrons can drift into it. Charges are Bader's, from critic2, and count the hole's own. They're only a rough guide to a shift, since a hole makes its atom's basin swell, and the border between two atoms of one element moves easily. So a species' gain of Bader electrons overstates what the hole draws from the slab, most of all where its atom is bonded to the surface. A bond here is a distance within about 0.4 Å of the sum of two covalent radii.", "scale": "The calculation gives only differences, so each functional is made to match one measured line of each element, which no shift depends on: B 1s at 199.98 eV in BCl3 gas (as given by Beach, 1985); O 1s at 539.9 eV in H2O gas (as given by Ozaki et al., 2016); Al 2p3/2 at 72.7 eV from the Fermi level in aluminium (as given by Preobrajenski et al., 2021), with HSE06 made to match r²SCAN on AlCl3 gas instead. ", "known_errors": "Our lab check was on OH, water and small molecules on oxides, half of them on TiO₂. r²SCAN missed 14 measured shifts between two lines of one element in one sample by 0.30 eV on average, or 11% of their mean size (HSE06 by 0.31 eV and PBEsol by 0.29 eV), and by 1.1 at most, and had the right sign in 14 of the 14 of 0.2 eV or more. It missed 4 distances between lines of unlike elements by 0.34 eV on average, or 0.16% (HSE06 by 0.26 eV and PBEsol by 0.53 eV), and by 0.5 at most. That met our own marks. It had no case like this one, with such a species on this sort of substrate, so these values' errors may be larger. The scale of Al is set in a metallic crystal, and carries over to other materials less well. On such scales r²SCAN's binding energies of gases were off from measurements by -0.1 to +0.1 eV for Sn, -1.2 to -0.3 eV for Ti, -1.1 to -0.3 eV for Cr, +0.3 to +0.4 eV for Fe and +0.2 to +0.9 eV for Co (at most 0.3%), and no other element was tested. A distance between such a line and another element's has that error too, and shifts between like compounds should be surer. On the molecules by which we chose the PAW files, r²SCAN's shifts differed on average from those of all-electron PySCF, whose whole core relaxes, by 0.10 eV for B (3%; 5 molecules; 0.12 eV in the final-state part alone), 0.03 eV for O (2%; 8 molecules; 0.05 eV in the final-state part alone) and 0.15 eV for Al (6%; 6 molecules; 0.09 eV in the final-state part alone). In tests on a few insulators and semiconductors, a line moved by 0.03 eV on average and 0.16 at most with the holes twice as far apart, at the same coverage (21 holes, in PBEsol); by 0.03 eV on average and 0.10 at most with a thicker slab (9 holes, in PBEsol); by 0.01 eV on average and 0.08 at most with a finer k-mesh (15 holes, in PBEsol); by 0.03 eV on average and 0.13 at most with a cutoff of 600 eV and exact projectors (9 holes, in r²SCAN). Between our thin slabs of one compound, the distance of the substrate's own lines from each other varies by up to about 0.4 eV (0.7 in SrTiO₃). No shift of a surface species from a free molecule was checked against measurements, and such a one also has the error of the face's vacuum level. The lines are for this coverage, and include the field of the species in the other cells. In three PBEsol tests outside metals, a quarter of the coverage moved a line by 0.14 to 0.37 eV, or 14 to 27% of the species' change to the vacuum level. A line also depends on its structure: bonds 0.02 Å shorter moved one molecule's Hf 4f by 0.22 eV.", "doubts_on_the_structure": ["Each line's atom is described by its bonds in the structure that was used."], "substrate": {"about": "Its own lines are of a hole on one atom near the clean slab's middle, which is only 4 Å under its outermost atoms, moved by their initial-state shifts to the mean of that element's atoms there.", "binding_energy_eV": {"Al 2p3/2": {"r²SCAN": 77.52, "HSE06": 77.42, "PBEsol": 77.28}, "O 1s": {"r²SCAN": 534.24, "HSE06": 534.16, "PBEsol": 534.34}}, "standard_deviation_of_those_atoms'_levels_in_r²SCAN_eV": {"Al": 0.13, "O": 0.04}, "electronic_permittivity_in_the_slab's_middle_in_r²SCAN": 3.1, "change_of_the_vacuum_level_from_the_clean_face's_in_r²SCAN_eV": 0.46}, "lines": [{"line": "B 1s", "atom": "B1", "which_is": "B in B2H5, bonded to 3 H and B, and to O of the surface", "atoms_like_it_with_itself": 1, "bond_lengths_ang": {"H": [1.2, 1.39, 1.42], "B": [1.8], "surface O": [1.35]}, "height_over_the_clean_face's_outermost_heavy_atom_ang": 1.4, "binding_energy_eV": {"r²SCAN": 195.86, "HSE06": 195.78, "PBEsol": 195.9}, "shifts": [{"from": "free B2H6's B bonded to 4 H and B", "eV": {"r²SCAN": -0.94, "HSE06": -0.86, "PBEsol": -1.11}, "initial-state_part_in_r²SCAN_eV": 0.27, "final-state_part_in_r²SCAN_eV": -1.21}], "in_r²SCAN": {"bader_charge_without_and_with_the_hole_e": [2.05, 0.79], "species'_gain_of_bader_electrons_with_the_hole": 0.51, "correction_for_the_hole's_images_already_included_eV": 2.39}}, {"line": "B 1s", "atom": "B2", "which_is": "B in B2H5, bonded to 4 H and B", "atoms_like_it_with_itself": 1, "bond_lengths_ang": {"H": [1.19, 1.19, 1.27, 1.28], "B": [1.8]}, "height_over_the_clean_face's_outermost_heavy_atom_ang": 2.7, "binding_energy_eV": {"r²SCAN": 193.99, "HSE06": 193.86, "PBEsol": 194.13}, "shifts": [{"from": "free B2H6's B bonded to 4 H and B", "eV": {"r²SCAN": -2.81, "HSE06": -2.79, "PBEsol": -2.88}, "initial-state_part_in_r²SCAN_eV": -1.39, "final-state_part_in_r²SCAN_eV": -1.42}], "in_r²SCAN": {"bader_charge_without_and_with_the_hole_e": [1.81, -0.11], "species'_gain_of_bader_electrons_with_the_hole": 0.19, "correction_for_the_hole's_images_already_included_eV": 2.51}}, {"line": "O 1s", "atom": "O3", "which_is": "surface O bonded to 2 Al, and to B of the species", "atoms_like_it_with_itself": 1, "bond_lengths_ang": {"Al": [1.84, 2.02], "species B": [1.35]}, "hydrogen_bonds": ["accepted from O, 2.25 Å from the H"], "height_over_the_clean_face's_outermost_heavy_atom_ang": 0.1, "binding_energy_eV": {"r²SCAN": 535.59, "HSE06": 535.5, "PBEsol": 535.67}, "shifts": [{"from": "the substrate's own line", "eV": {"r²SCAN": 1.35, "HSE06": 1.34, "PBEsol": 1.33}, "initial-state_part_in_r²SCAN_eV": 0.93, "final-state_part_in_r²SCAN_eV": 0.42}], "in_r²SCAN": {"bader_charge_without_and_with_the_hole_e": [-1.61, -0.94], "correction_for_the_hole's_images_already_included_eV": 2.27}}], "agreement_of_the_functionals": {"shifts_whose_sign_they_agree_on": 3, "shifts_whose_sign_they_disagree_on": 0, "their_mean_span": "0.12 eV, or 7% of the shifts' mean size"}, "clean_face's_top_atoms'_binding_energies_in_r²SCAN_eV": ["O bonded to H and 2 Al, 0.0 Å deep: 535.89", "O bonded to 4 Al, 2.2 Å deep: 534.48"], "structure": {"about": "In Å, with z along the outward normal. The atoms with lines are numbered, and the rest of the species and the slab's nearest atoms follow.", "cell_ang": [[12.576, 0.0, 0.0], [-6.288, 10.891, 0.0], [0.0, 0.0, 21.0]], "atoms": ["B1 0.00 0.00 0.00", "B2 1.00 0.83 1.25", "O3 0.07 0.10 -1.34", "H 1.23 -0.27 0.65", "H -0.80 -0.71 0.55", "H 0.68 0.58 2.37", "H -0.04 1.24 0.63", "H 1.88 1.61 1.02", "H -0.76 -2.13 -0.57", "Al 1.16 1.21 -2.33", "H 2.83 0.96 -0.58", "Al 0.26 -1.43 -2.65", "H -2.17 0.28 -1.41", "H -1.74 2.68 -0.58", "O 1.63 -1.95 -1.43", "H 2.37 -1.32 -1.40", "O 1.41 -0.25 -3.56", "O -0.92 -2.37 -1.49", "O 0.74 2.73 -1.44", "O 2.70 0.73 -1.50", "O -0.24 1.66 -3.57", "O -1.32 -0.95 -3.57", "O -2.88 -0.38 -1.43", "O -1.83 2.29 -1.45", "H 3.94 2.91 -0.60", "H 1.49 3.35 -1.40", "Al -2.46 -1.90 -2.33", "O 3.59 3.19 -1.45", "H -0.47 4.46 -0.61", "Al -0.64 3.26 -2.66", "Al -1.54 0.67 -4.43"]}, "run_times": ["the ground state of a slab in VASP, in PBEsol and then r²SCAN and then HSE06, with its answer to a field (160 atoms): 2,348 s on 16 vCPUs (AMD EPYC).", "a core hole of a slab in VASP, in PBEsol and then r²SCAN and then HSE06, 3 runs (160 atoms): 844 to 1,649 s each on 16 vCPUs (AMD EPYC, Intel Xeon)."]}